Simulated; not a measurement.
{"property": "core-level binding energies and their shifts (XPS)", "surface": "hydroxylated monoclinic HfO₂(-111), with 2.3 terminal OH and 2.3 bridging OH per nm²", "species": "IMe (1,3-dimethylimidazol-2-ylidene), adsorbed whole. 1 of its C is bonded to 1 Hf of the surface.", "structure_from": "r²SCAN+rVV10 in our DFT code relaxed it, after a search with a learned potential. It's the lowest structure found in which the adsorbate stays whole, and its reactions, which may lead lower, weren't searched for. In that functional it lies at -1.83 eV from the clean slab and the free adsorbate.", "series": ["Core levels after adsorption of IMe on hydroxylated crystalline oxides, changing the oxide", "Core levels after adsorption of IMe on the metals, nitrides and oxides that meet in selective deposition, changing the surface"], "slab": "The slab was cut from the bulk crystal, with 3 trilayers, of which the lowest is held. Water was split on it, at places that were sought with the learned potential PET-MAD and ranked in r²SCAN+rVV10. Its back has the same ending, which is held too. Here its cell has 20 H, 78 O, 36 Hf, 5 C and 2 N in all, on 1.31 nm², which makes 0.76 of the added species per nm². A terminal OH can lean over to bridge two Hf at almost no change of energy, so an adsorbate can move it. On the like face of ZrO₂ every OH is bridging.", "definition": "A binding energy is the energy that takes one electron out of that atom's core shell, with the other electrons relaxed and the nuclei held, as in the main line of an X-ray photoelectron spectrum (XPS). It counts from the clean face's vacuum level, with the substrate's own lines held where they are on the clean face, as spectra are aligned in practice. A measured spectrum counts from the sample's Fermi level, and so lies several eV lower, so it's the distances between the lines here, the substrate's included, that compare with one. A shift is this line less the other, so that a positive one is a higher binding energy. Its initial-state part is the change in the depth of the shell's Kohn–Sham level without a hole, and its final-state part is the rest, which is negative where the hole is better screened. Satellites, multiplets and vibrations are left out.", "method": "Plane-wave PAW DFT in VASP 6.6.1, in r²SCAN, HSE06 and PBEsol, all on that one structure, with a cutoff of 450 eV, real-space projectors, Gaussian smearing of 0.05 eV, the Γ point, and the Coulomb kernel cut off across the vacuum. The PAW files are H, O, Hf_sv_GW, C and N_GW. Each energy is the difference of two self-consistent total energies, with and without the hole (ΔSCF). The hole is spherical and has no spin, and the rest of the core is frozen. The runs have no spin. The electron leaves the slab. Our own classical correction turns the thin slab, with a hole in every cell, into a thick solid with one hole. It treats the hole as a charge in a layered dielectric (after Komsa and Pasquarello, Phys. Rev. Lett. 110, 095505, 2013), whose permittivity is the slab's own answer to a field in r²SCAN. With a hole the bands' fillings are held, with few or no empty bands, so VASP's warnings of too few bands and of their order are expected. The energy is minimised until a step gains under 3 meV, or for at most 16 steps (twice, if those still gain over 30), in PBEsol from the ground state's orbitals, and then in each other functional from the last one's. That aims at the state which grows out of the ground state, though where the hole pulls an empty level down, electrons can drift into it. Charges are Bader's, from critic2, and count the hole's own. They're only a rough guide to a shift, since a hole makes its atom's basin swell, and the border between two atoms of one element moves easily. So a species' gain of Bader electrons overstates what the hole draws from the slab, most of all where its atom is bonded to the surface. A bond here is a distance within about 0.4 Å of the sum of two covalent radii.", "scale": "The calculation gives only differences, so each functional is made to match one measured line of each element, which no shift depends on: C 1s at 290.84 eV in CH4 gas (as given by Wang and Chong, 2025); N 1s at 405.52 eV in NH3 gas (as given by Jana and Herbert, 2023); Hf 4f7/2 at 14.2 eV from the Fermi level in hafnium (as given by the X-Ray Data Booklet), with HSE06 made to match r²SCAN on HfCl4 gas instead; O 1s at 539.9 eV in H2O gas (as given by Ozaki et al., 2016). ", "known_errors": "Our lab check was on OH, water and small molecules on oxides, half of them on TiO₂. r²SCAN missed 14 measured shifts between two lines of one element in one sample by 0.30 eV on average, or 11% of their mean size (HSE06 by 0.31 eV and PBEsol by 0.29 eV), and by 1.1 at most, and had the right sign in 14 of the 14 of 0.2 eV or more. It missed 4 distances between lines of unlike elements by 0.34 eV on average, or 0.16% (HSE06 by 0.26 eV and PBEsol by 0.53 eV), and by 0.5 at most. That met our own marks. It had no case like this one, with such a species on this sort of substrate, so these values' errors may be larger. A transition metal's own line in a compound is less sure: r²SCAN missed 6 measured shifts of Ti, Cr, Fe and Co between gases by 0.45 eV on average, or 18% (HSE06 by 0.30 eV). The scale of Hf is set in a metallic crystal, and carries over to other materials less well. On such scales r²SCAN's binding energies of gases were off from measurements by -0.1 to +0.1 eV for Sn, -1.2 to -0.3 eV for Ti, -1.1 to -0.3 eV for Cr, +0.3 to +0.4 eV for Fe and +0.2 to +0.9 eV for Co (at most 0.3%), and no other element was tested. A distance between such a line and another element's has that error too, and shifts between like compounds should be surer. On the molecules by which we chose the PAW files, r²SCAN's shifts differed on average from those of all-electron PySCF, whose whole core relaxes, by 0.05 eV for C (1%; 10 molecules; 0.03 eV in the final-state part alone), 0.04 eV for N (1%; 8 molecules; 0.02 eV in the final-state part alone), 0.04 eV for Hf (2%; 3 molecules; 0.25 eV in the final-state part alone) and 0.03 eV for O (2%; 8 molecules; 0.05 eV in the final-state part alone). In tests on a few insulators and semiconductors, a line moved by 0.03 eV on average and 0.16 at most with the holes twice as far apart, at the same coverage (21 holes, in PBEsol); by 0.03 eV on average and 0.10 at most with a thicker slab (9 holes, in PBEsol); by 0.01 eV on average and 0.08 at most with a finer k-mesh (15 holes, in PBEsol); by 0.03 eV on average and 0.13 at most with a cutoff of 600 eV and exact projectors (9 holes, in r²SCAN). Between our thin slabs of one compound, the distance of the substrate's own lines from each other varies by up to about 0.4 eV (0.7 in SrTiO₃). No shift of a surface species from a free molecule was checked against measurements, and such a one also has the error of the face's vacuum level. The lines are for this coverage, and include the field of the species in the other cells. In three PBEsol tests outside metals, a quarter of the coverage moved a line by 0.14 to 0.37 eV, or 14 to 27% of the species' change to the vacuum level. A line also depends on its structure: bonds 0.02 Å shorter moved one molecule's Hf 4f by 0.22 eV.", "substrate": {"about": "Its own lines are of a hole on one atom near the clean slab's middle, which is only 5 Å under its outermost atoms, moved by their initial-state shifts to the mean of that element's atoms there.", "binding_energy_eV": {"Hf 4f7/2": {"r²SCAN": 21.33, "HSE06": 21.31, "PBEsol": 20.97}, "O 1s": {"r²SCAN": 535.2, "HSE06": 535.2, "PBEsol": 535.35}}, "standard_deviation_of_those_atoms'_levels_in_r²SCAN_eV": {"Hf": 0.05, "O": 0.21}, "electronic_permittivity_in_the_slab's_middle_in_r²SCAN": 4.5, "change_of_the_vacuum_level_from_the_clean_face's_in_r²SCAN_eV": -1.13}, "lines": [{"line": "C 1s", "atom": "C1", "which_is": "C in IMe, bonded to 2 N, and to Hf of the surface", "atoms_like_it_with_itself": 1, "bond_lengths_ang": {"N": [1.37, 1.37], "surface Hf": [2.49]}, "height_over_the_clean_face's_outermost_heavy_atom_ang": 0.9, "binding_energy_eV": {"r²SCAN": 290.96, "HSE06": 291.17, "PBEsol": 291.04}, "shifts": [{"from": "free IMe's C bonded to 2 N", "eV": {"r²SCAN": 0.91, "HSE06": 0.93, "PBEsol": 0.85}, "initial-state_part_in_r²SCAN_eV": 2.21, "final-state_part_in_r²SCAN_eV": -1.3}], "in_r²SCAN": {"bader_charge_without_and_with_the_hole_e": [0.72, -0.08], "species'_gain_of_bader_electrons_with_the_hole": 0.18, "correction_for_the_hole's_images_already_included_eV": 2.82}}, {"line": "N 1s", "atom": "N2", "which_is": "N in IMe, bonded to 3 C", "atoms_like_it_with_itself": 2, "bond_lengths_ang": {"C": [1.37, 1.38, 1.46]}, "height_over_the_clean_face's_outermost_heavy_atom_ang": 1.6, "binding_energy_eV": {"r²SCAN": 406.3, "HSE06": 406.36, "PBEsol": 406.37}, "shifts": [{"from": "free IMe's N bonded to 3 C", "eV": {"r²SCAN": 0.49, "HSE06": 0.52, "PBEsol": 0.41}, "initial-state_part_in_r²SCAN_eV": 1.7, "final-state_part_in_r²SCAN_eV": -1.21}], "in_r²SCAN": {"bader_charge_without_and_with_the_hole_e": [-1.33, -1.21], "species'_gain_of_bader_electrons_with_the_hole": 0.15, "correction_for_the_hole's_images_already_included_eV": 2.82}}, {"line": "C 1s", "atom": "C3", "which_is": "C in IMe, bonded to 3 H and N", "atoms_like_it_with_itself": 2, "bond_lengths_ang": {"H": [1.08, 1.09, 1.1], "N": [1.46]}, "height_over_the_clean_face's_outermost_heavy_atom_ang": 1.2, "binding_energy_eV": {"r²SCAN": 291.47, "HSE06": 291.51, "PBEsol": 291.38}, "shifts": [{"from": "free IMe's C bonded to 3 H and N", "eV": {"r²SCAN": -0.28, "HSE06": -0.26, "PBEsol": -0.36}, "initial-state_part_in_r²SCAN_eV": 0.96, "final-state_part_in_r²SCAN_eV": -1.24}], "in_r²SCAN": {"bader_charge_without_and_with_the_hole_e": [0.32, -0.75], "species'_gain_of_bader_electrons_with_the_hole": 0.11, "range_of_the_like_atoms'_initial-state_shifts_from_this_one_eV": [0.0, 0.05], "correction_for_the_hole's_images_already_included_eV": 2.75}}, {"line": "C 1s", "atom": "C4", "which_is": "C in IMe, bonded to H, C and N", "atoms_like_it_with_itself": 2, "bond_lengths_ang": {"H": [1.08], "C": [1.35], "N": [1.38]}, "height_over_the_clean_face's_outermost_heavy_atom_ang": 2.9, "binding_energy_eV": {"r²SCAN": 291.29, "HSE06": 291.37, "PBEsol": 291.31}, "shifts": [{"from": "free IMe's C bonded to H, C and N", "eV": {"r²SCAN": 0.4, "HSE06": 0.42, "PBEsol": 0.34}, "initial-state_part_in_r²SCAN_eV": 1.4, "final-state_part_in_r²SCAN_eV": -1.0}], "in_r²SCAN": {"bader_charge_without_and_with_the_hole_e": [0.48, -0.8], "species'_gain_of_bader_electrons_with_the_hole": 0.13, "correction_for_the_hole's_images_already_included_eV": 2.93}}, {"line": "Hf 4f7/2", "atom": "Hf5", "which_is": "surface Hf bonded to 6 O, and to C of the species", "atoms_like_it_with_itself": 1, "bond_lengths_ang": {"O": [2.07, 2.11, 2.16, 2.17, 2.19, 2.21], "species C": [2.49]}, "height_over_the_clean_face's_outermost_heavy_atom_ang": -1.5, "binding_energy_eV": {"r²SCAN": 21.43, "HSE06": 21.43, "PBEsol": 21.07}, "shifts": [{"from": "the substrate's own line", "eV": {"r²SCAN": 0.1, "HSE06": 0.12, "PBEsol": 0.1}, "initial-state_part_in_r²SCAN_eV": 0.07, "final-state_part_in_r²SCAN_eV": 0.03}], "in_r²SCAN": {"bader_charge_without_and_with_the_hole_e": [2.65, 2.76], "correction_for_the_hole's_images_already_included_eV": 2.42}}], "agreement_of_the_functionals": {"shifts_whose_sign_they_agree_on": 4, "shifts_whose_sign_they_disagree_on": 0, "other_shifts_within_0.1_eV_of_zero_in_one_or_more": 1, "their_mean_span": "0.08 eV, or 18% of the shifts' mean size"}, "clean_face's_top_atoms'_binding_energies_in_r²SCAN_eV": ["Hf bonded to 7 O, 1.9 Å deep: 21.28", "Hf bonded to 7 O, 2.2 Å deep: 21.59", "Hf bonded to 6 O, 1.9 Å deep: 21.52"], "structure": {"about": "In Å, with z along the outward normal. The atoms with lines are numbered, and the rest of the species and the slab's nearest atoms follow.", "cell_ang": [[11.87, 0.0, 0.0], [-4.945, 11.033, 0.0], [0.0, 0.0, 25.0]], "atoms": ["C1 0.00 0.00 0.00", "N2 0.16 -1.16 0.72", "C3 0.79 -2.40 0.30", "C4 -0.32 -1.03 2.00", "Hf5 0.53 0.23 -2.42", "C -0.78 0.23 2.12", "N -0.58 0.84 0.91", "C -0.92 2.24 0.72", "H 1.41 -2.76 1.12", "H 0.03 -3.15 0.08", "H 1.42 -2.22 -0.56", "H -0.27 -1.84 2.71", "H -1.23 0.75 2.95", "H -1.80 2.35 0.09", "H -1.13 2.67 1.70", "H -0.09 2.77 0.26", "O 1.81 1.82 -2.81", "O 1.54 -0.72 -4.01", "O 2.37 -0.56 -1.56", "O -1.23 0.28 -3.68", "O -0.39 -1.75 -2.31", "O -0.54 2.14 -2.09", "H -2.85 3.92 -1.18", "O 2.07 -3.17 -2.63", "O -3.36 3.14 -1.53", "H -1.96 -1.88 -0.36", "H 2.85 0.19 -1.12", "H -1.24 5.40 -0.42", "Hf 0.05 -3.74 -2.85", "O -2.74 -1.88 -0.91", "O -1.18 -5.28 -2.06", "Hf 3.29 -1.57 -3.15", "O -2.08 5.45 -0.89", "Hf -2.31 2.10 -3.15", "Hf 0.72 3.64 -2.85", "Hf -2.44 -1.33 -2.86"]}, "run_times": ["the ground state of a slab in VASP, in PBEsol and then r²SCAN and then HSE06, with its answer to a field (141 atoms): 3,393 s on 16 vCPUs (AMD EPYC).", "a core hole of a slab in VASP, in PBEsol and then r²SCAN and then HSE06, 5 runs (141 atoms): 2,354 to 4,214 s each on 16 vCPUs (AMD EPYC, Intel Xeon)."]}